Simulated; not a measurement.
{"formula": "CaZrO3", "space_group": "Pnma", "property": "point defect", "of": {"defect": "Fe on Zr's site"}, "method": {"name": "r²SCAN supercell at one k-point, searched from several starting structures in PBEsol, relaxed in VASP, given its energies by single points in our DFT code, corrected for its size, and set against HSE06's band edges, with VASP's changes of energy in a larger supercell of 200 atoms", "program": "VASP 6.6.1 for the supercells' structures, with our DFT code for their energies, our DFT code for the band edges and the permittivity, and pydefect 0.10.1 for the correction", "known_error": "Twenty-nine levels of Ti to Cu, nearly all in tetrahedral semiconductors, were 0.2 eV from measured ones on average, but both in gaps of over 3.5 eV were 0.8 too high; formation energies were 0.5 eV off for Schottky and Frenkel pairs, nearly all in halides, and a like calculation of neutral oxygen vacancies was 0.8 eV off; those tests had no larger supercell. All those tests but the oxygen vacancies' had VASP's energies for the supercells, and not our DFT code's. The cells weren't relaxed again in our DFT code, which would usually change the energies only slightly. A capture's relaxation and emission peak are more sensitive to that."}, "notes": ["Charges from +2 to −4 were calculated, in a supercell of 80 atoms whose images lie 11.2 Å apart. There, at one mean-value k-point, away from Γ, VASP relaxed 52 defect structures with PBEsol, and then, with r²SCAN, the best at each charge that the defect held. A relaxation stops, often at its first step in the second functional, once it is predicted to gain under 4 meV more in the first or 8 meV in the second, and that gain is counted. One that runs out of steps may have up to 50 meV left. The size correction (after Kumagai and Oba) uses a static permittivity of 29 to 53 by axis.", "Where Fe has a partly filled d or f shell, its levels are less sure, since r²SCAN misplaces such a shell.", "The remaining notes are on the crystal's structure and ground state.", "The gap in r²SCAN is typically 20 to 30% too narrow, by our tests."], "caution": "Some of these results are doubtful; see the notes after them.", "structure": {"cell": {"a": 5.771, "b": 8.013, "c": 5.579}, "sites": [["Ca", "4c", 0.0516, 0.25, 0.4862], ["Zr", "4a", 0, 0, 0], ["O", "4c", 0.4583, 0.25, 0.6078], ["O", "8d", 0.2002, 0.5573, 0.6975]], "relaxed_in": "r²SCAN", "starting_structure": "a measured one from the Crystallography Open Database"}, "values": {"host_band_gap_eV": 5.64, "stable_charges": [2, 1, 0, -1, -2], "transition_levels": [{"charges": "+2/+1", "above_valence_band_eV": 0.73, "below_conduction_band_eV": 4.91}, {"charges": "+1/0", "above_valence_band_eV": 2.0, "below_conduction_band_eV": 3.64}, {"charges": "0/-1", "above_valence_band_eV": 2.03, "below_conduction_band_eV": 3.61}, {"charges": "-1/-2", "above_valence_band_eV": 4.2, "below_conduction_band_eV": 1.44}], "formation_energy_with_fermi_level_at_valence_band_top_eV": {"+2": -1.75, "+1": -1.02, "0": 0.98, "-1": 3.01, "-2": 7.22}, "formation_energy_with_fermi_level_in_mid_gap_eV": 0.19, "growth_for_these_energies": {"favours_the_defect": "most", "chemical_potentials_from_elements_at_0_K_eV": {"Fe": -2.77, "Zr": -9.29}, "in_equilibrium_with": ["O₂ gas at 1000 K and 1 bar", "solid Ca₂Fe₂O₅ from the Materials Project"]}, "unpaired_electrons": {"+2": 4, "+1": 3, "0": 4, "-1": 5, "-2": 4}, "capture_of_a_carrier": {"charge_before": 0, "captures": "electron", "zero_phonon_line_eV": 3.61, "relaxation_energy_eV": 1.17, "mean_phonon_energy_meV": 74, "huang_rhys_factor": 15.7, "classical_barrier_to_nonradiative_capture_eV": 1.28, "emission_peak_if_radiative_eV": 2.45, "emission_width_at_300_K_eV": 0.73}}, "ground_state": {"method": "r²SCAN", "program": "our DFT code", "energy_above_hull_meV_per_atom": 0, "magnetic_order": "none"}, "notes_on_the_results": {"notes": ["Aligned by the mean electrostatic potential, HSE06's valence-band top lies 0.73 eV below r²SCAN's, and its conduction-band bottom 0.34 eV above r²SCAN's, whose gap is 4.57 eV with the supercell's settings. Unless it is said below, a deep level stays put while those edges move, so its depth changes by that edge's shift.", "The formation energies and levels are from single points in our DFT code with r²SCAN, at the same k-point, on the structures that VASP relaxed: the perfect cell's and the defect's at charges of +2, +1, 0, −1, −2 and −3. The elements' energies are our DFT code's too, as the chemical potentials are. The structures, the spins, the orbitals that decide which states count, the changes in the larger supercell and the relaxation that follows a capture are VASP's. So are r²SCAN's own gap and band edges above, and the energy by which the perfect crystal traps a carrier, which therefore compares only roughly with the energies here.", "With r²SCAN, VASP also relaxed the states that are stable or nearly so in a larger supercell, of 200 atoms whose images lie 14.9 Å apart, and corrected them likewise. That changed their energies by +0.03 eV at +2, −0.05 eV at +1, −0.07 eV at 0, −0.04 eV at −1 and −0.01 eV at −2. The results include those changes, while the structures, the relaxation that follows a capture and any other state's energy are the first cell's. Counting from the valence-band top, the first cell alone gave (+2/+1) at 0.80 eV; (+1/−1) at 2.01 eV; (−1/−2) at 4.18 eV.", "At a charge of −2, with four unpaired electrons and 92% of the atoms' spin on one Fe, it has 6 O at 2.12 to 2.15 Å, where Zr had 6 O at 2.10 Å. At a charge of −1, with five unpaired electrons and 85% of the atoms' spin on one Fe, it has 6 O at 2.07 Å, where Zr had 6 O at 2.10 Å. At a charge of 0, with four unpaired electrons and 88% of the atoms' spin on one Fe, it has 6 O at 1.87 to 2.07 Å, where Zr had 6 O at 2.10 Å. At a charge of +1, with three unpaired electrons and 90% of the atoms' spin on one Fe, it has 6 O at 1.89 to 1.94 Å, where Zr had 6 O at 2.10 Å. At a charge of +2, with four unpaired electrons and 66% of the atoms' spin on one Fe, it has 6 O at 1.87 to 1.90 Å, where Zr had 6 O at 2.10 Å.", "At a charge of 0 the defect can capture an electron from the conduction-band bottom, which frees 3.61 eV. The atoms then move, by 1.8 amu^½ Å in mass-weighted distance, and give 1.17 eV to phonons, so the emission peaks at 2.45 eV. Of that relaxation, 0.40 eV is the correction for the cell's size, mostly for the ions' polarisation beyond it. The motion and its forces are only those within the cell. By the forces that set off that motion, the phonons' mean energy is 74 meV, and so the Huang–Rhys factor is 16. That makes the band 0.69 eV wide at half its height in the cold, and 0.73 eV at 300 K. The two states' parabolas cross 1.3 eV up, which is the classical barrier to capture without light. Any error in HSE06's gap passes into these energies. Stiff modes rule the phonons' mean energy, so the Huang–Rhys factor is a lower bound. This isn't the light of a transition within Fe's own d or f shells, which wasn't calculated. In our tests in GaN, this method's emission peaks were 0.15 to 0.9 eV too low.", "These numbers aren't settled, and are only for information. With the Fermi level at the valence-band top, the formation energy came out at 13.24 eV at a charge of −3.", "O₂ is taken as no richer than at 1000 K and 1 bar, and all else is at 0 K. With the Fermi level less than 1.02 eV above the valence-band top, or less than 2.63 eV below the conduction-band bottom, its energy is below zero, so it would form until it had pushed the Fermi level back.", "By this method, the last hole at a charge of +2 is bound hardly more deeply, if at all, than one that traps itself in the perfect crystal, which gains 0.69 eV with its self-interaction avoided. So it may belong or pass to the host, and that charge may not be stable. The charge 0 is stable by only 0.01 eV, which is within this method's error, so it may not be stable at all. Only the nearest neighbours are listed, so longer bonds may be left out. HSE06 often makes so wide a gap too narrow, by a few tenths of an eV or, in the widest, by over 2 eV, so levels may lie further from one edge or both than is given, and one just inside the true gap may be missed. The edges' error also passes into the formation energies of charged states, and of those with a shallow or localised carrier.", "The remaining notes are on the crystal's structure and ground state.", "Learned potentials relaxed some other structures of this formula and put them higher, and DFT didn't calculate them, so one may still be lower."]}, "run_times": {"this_property": ["Our DFT code, r²SCAN single point, 8 runs: from 9 s (20 atoms, 36 k-points) to 98 s (80 atoms, 1 k-point, spin-polarised, charged cell) on 4 vCPUs (Intel Xeon), summing to 8.0 min.", "Our DFT code, HSE06 single point with band energies (20 atoms, 24 k-points, bands at 5 k-points): 79 s on 16 vCPUs (Intel Xeon).", "Our DFT code, r²SCAN single point with band energies (20 atoms, 90 k-points, bands at 4 k-points): 9 s on 4 vCPUs (AMD EPYC 9R45).", "Our DFT code, r²SCAN DFPT Γ-point phonons, permittivity and Born charges with their ground state (20 atoms, 36 k-points, further k-points of its own for the field's response): 32 s on 16 vCPUs (AMD EPYC).", "pydefect, finite-size charge corrections, 50 runs: 2 to 4 s each on 4 vCPUs, summing to 1.9 min.", "Its runs, timed or not, include those on the perfect crystal, and any on an element, but not those behind its hull of competing phases."]}}